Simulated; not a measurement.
{"formula": "Pr3OsO7", "space_group": "Cmcm", "property": "effective masses", "method": {"name": "r²SCAN without spin–orbit coupling or phonons, as the bare bands' conductivity masses, averaged over each edge's carriers at 300 K", "program": "Our DFT code and BoltzTraP2 26.3.1", "known_error": "We have no test on magnets or on bands as narrow as its holes', whose masses depend strongly on the functional, and whose real carriers often hop as small polarons."}, "notes": ["A carrier's mass is the harmonic mean over directions.", "The distance to the next band is the least at one k-point, among the states within 0.1 eV of the edge.", "The masses are averaged over magnetic domains.", "Spin–orbit coupling on its heavy atoms can change the masses markedly.", "Real 4f levels, which are left out, can lie within the gap, and then take the place of a band edge.", "The moments are held in their order, which a real crystal may have lost at 300 K. Another order, even of nearly the same energy, can halve or double a heavy mass.", "The remaining notes are on the crystal's structure and ground state.", "Pr is calculated as trivalent, with its 4f electrons held in the core, so their moment and levels are left out. Its PAW file is pslibrary's, regenerated with an added f projector that was set by agreement with VASP.", "Pr's filled 4f level can really lie above the anions' bands, and narrow the gap greatly.", "With spin–orbit coupling a gap in r²SCAN is usually too narrow, so it needn't be nearer the real one than the gap without.", "The ground state's values with spin–orbit coupling are our DFT code's without it, plus the changes that VASP finds in r²SCAN, since our DFT code can't add it with our PAW files that hold 4f electrons in the core.", "The magnetic orders were compared without spin–orbit coupling, which is strong on Os, and can change which is lowest.", "r²SCAN can choose the wrong magnetic order, or give one to a crystal that really has none."], "caution": "Some of these results are doubtful; see the notes after them.", "values": {"electron_mass_mₑ": 1.4, "electron_masses_by_direction_mₑ": {"along c": 0.56, "along a": 3.7, "along b": 6.5}, "electron_density_of_states_mass_mₑ": 2.4, "effective_density_of_conduction_states_at_300_K_per_cm3": 9.4e+19, "distance_to_the_next_conduction_band_of_its_spin_eV": 0.0, "hole_mass_mₑ": 16, "hole_masses_by_direction_mₑ": {"along b": 8.5, "along a": 19, "along c": 49}, "hole_density_of_states_mass_mₑ": 15, "effective_density_of_valence_states_at_300_K_per_cm3": 1.5e+21, "distance_to_the_next_valence_band_of_its_spin_eV": 0.0}, "structure": {"cell": {"a": 11.078, "b": 7.501, "c": 7.592}, "sites": [["Pr", "4a", 0, 0, 0], ["Pr", "8g", 0.2229, 0.3078, 0.25], ["Os", "4b", 0, 0.5, 0], ["O", "4c", 0, 0.4271, 0.25], ["O", "8g", 0.1313, 0.0282, 0.25], ["O", "16h", 0.124, 0.3157, 0.5381]], "relaxed_in": "r²SCAN", "starting_structure": "a calculated one from the Materials Project"}, "ground_state": {"method": "r²SCAN", "program": "our DFT code", "energy_above_hull_meV_per_atom": 0, "magnetic_order_without_4f_moments": "antiferromagnetic"}, "notes_on_the_results": {"notes": ["The gap of these bands, 1.24 eV, is well under HSE06's, 2.45, so their edges may be other states than the real ones, or have other shapes.", "The magnetic cell is twice as large as the crystal's primitive cell. That folds the bands, so the next band can be the same one, brought from another wavevector.", "The remaining notes are on the crystal's structure and ground state.", "The ground state's band edges weren't searched for again with spin–orbit coupling, so its gap with that may be too wide.", "Without a U, the gap in r²SCAN of a compound with moments on an open d shell can be several times too narrow."]}, "run_times": {"this_property": ["Our DFT code, r²SCAN single point with band energies, 8 runs (44 atoms, 75 k-points, spin-polarised): from 41 s (bands at 1 k-point) to 3.3 min (bands at 263 k-points) on 16 vCPUs (AMD EPYC), summing to 17 min.", "BoltzTraP2, band interpolation and Boltzmann transport (44 atoms, 20 bands, 458 irreducible k-points): 7 s on 4 vCPUs (Intel Xeon).", "Together these used 4.6 vCPU-hours."]}}